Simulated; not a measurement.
{"formula": "TiCo6Al5", "space_group": "Cmmm", "property": "Bader charges", "method": {"name": "r²SCAN, with Bader's analysis of the density", "program": "our DFT code", "known_error": "In our tests on over 100 crystals, our DFT code's and VASP's mean charges of an element differed by 0.01 e in the median, and by about 0.3 e at most, in perchlorates, where our DFT code's match a calculation with all the electrons."}, "notes": ["Sites are numbered by element in the order of the structure's list, and are given only where an element's atoms differ by 0.05 e or more.", "A Bader charge is not an oxidation state: in a salt it's usually smaller, and in an alloy it also counts how the atoms share the space.", "Our own script averages the atoms' charges, and gives any maximum of the density on a bond between two like atoms of a non-metal or metalloid to those atoms.", "Electrons between the atoms, as in an electride, count as an atom's unless the density has a maximum there.", "The remaining notes are on the crystal's structure and ground state.", "r²SCAN puts the magnetic metals Cr, Fe and Co too low in energy beside many of their compounds, so one that has been made can seem unstable, most of all where that element is among its competing phases.", "r²SCAN can give a metal moments that are too large, or that the real one lacks, and can choose the wrong order."], "structure": {"cell": {"a": 4.074, "b": 12.224, "c": 5.634}, "sites": [["Ti", "2a", 0, 0, 0], ["Co", "4l", 0, 0.5, 0.2516], ["Co", "8n", 0, 0.1666, 0.2518], ["Al", "2d", 0, 0, 0.5], ["Al", "4i", 0, 0.3321, 0], ["Al", "4j", 0, 0.3338, 0.5]], "relaxed_in": "r²SCAN", "starting_structure": "a calculated one from the Alexandria database"}, "values": {"mean_charges_e": {"Ti": 1.38, "Co": -1.84, "Al": 1.93}, "charges_of_unlike_sites_e": {"Co1": -1.75, "Co2": -1.88}, "mean_basin_volumes_Å3": {"Ti": 8.8, "Co": 17.4, "Al": 5.4}}, "ground_state": {"method": "r²SCAN", "program": "our DFT code", "energy_above_hull_meV_per_atom": 16, "magnetic_order": "antiferromagnetic"}, "run_times": {"this_property": ["Our DFT code, r²SCAN single point with Bader charges (12 atoms, 576 k-points, spin-polarised): 89 s on 16 vCPUs (AMD EPYC)."]}}